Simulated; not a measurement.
{"formula": "Ti2Pt3Al", "space_group": "Cmmm", "property": "plasma frequency and Fermi velocity", "method": {"name": "r²SCAN", "program": "The DFT code and BoltzTraP2 26.3.1", "known_error": "In our tests on 28 metals, its plasma frequencies missed the measured ones by 13% in the median and were mostly too high, most of all in the magnets Fe and FeSn, at 1.7 and 2.6 times the measured."}, "notes": ["BoltzTraP2 interpolated the bands from 3474 irreducible k-points. The sums over the Fermi surface are at 300 K, without spin–orbit coupling. The plasma frequency is Drude's, unscreened. All electrons are taken to have one mean free path λ, which isn't calculated. Correlations that make electrons heavier are left out.", "These are the figures of the magnetic order that is given, and can change much with that order.", "The remaining notes are on the crystal's structure and ground state.", "r²SCAN can give a metal moments that are too large, or that the real one lacks, and can choose the wrong order."], "caution": "The crystal's structure or ground state is in some doubt; see the notes after the results.", "structure": {"cell": {"a": 4.032, "b": 12.127, "c": 7.415}, "sites": [["Ti", "2a", 0, 0, 0], ["Ti", "2d", 0, 0, 0.5], ["Ti", "4i", 0, 0.334, 0], ["Pt", "4l", 0, 0.5, 0.2584], ["Pt", "8n", 0, 0.166, 0.2643], ["Al", "4j", 0, 0.332, 0.5]], "relaxed_in": "r²SCAN", "starting_structure": "a calculated one from the Alexandria database"}, "values": {"plasma_frequency_eV": 2.56, "rms_fermi_velocity_1e5_m_per_s": 2.36, "resistivity_times_mean_free_path_1e-16_ohm_m2": 20.5, "lowest_plasma_frequency_eV": 2.48, "highest_plasma_frequency_eV": 2.64, "resistivity_times_mean_free_path_along_best_axis_1e-16_ohm_m2": 19.6, "resistivity_times_mean_free_path_along_worst_axis_1e-16_ohm_m2": 21.2, "spin_polarisation_of_current_percent": 23}, "ground_state": {"method": "r²SCAN", "program": "dft", "energy_above_hull_meV_per_atom": 41, "magnetic_order": "ferromagnetic", "kind_of_order_is_decided_in_this_method": false}, "notes_on_the_results": {"notes": ["The plasma frequency is 2.64 eV along c, 2.56 along b and 2.48 along a, with a root mean square of 2.56.", "The resistivity times λ is 19.6 × 10⁻¹⁶ Ω m² along b, 20.7 along a and 21.2 along c, with a harmonic mean of 20.5.", "The mean plasma frequency is 2.01 eV for the majority spin and 1.59 eV for the minority spin, which add in squares. In these sums the two spins have 0.43 and 0.25 states per eV and atom, with root-mean-square velocities of 2.33 and 2.40 × 10⁵ m/s. With one relaxation time, the current's spin polarisation is 23%, in favour of the majority spin.", "The remaining notes are on the crystal's structure and ground state.", "The magnetic order is undecided, since the lowest states are too close to rank with confidence."]}, "run_times": {"this_property": ["r²SCAN single point with band energies, 19 runs (12 atoms, 576 k-points, spin-polarised): from 29 s (bands at 83 k-points) to 65 s (bands at 320 k-points) on 16 vCPUs (AMD EPYC), summing to 15 min.", "BoltzTraP2, band interpolation and Boltzmann transport, 4 runs (12 atoms, 16 bands): from 6 s (83 irreducible k-points) to 17 s (1,326 irreducible k-points) on 4 vCPUs (AMD EPYC), summing to 37 s.", "BoltzTraP2, band interpolation and Boltzmann transport (12 atoms, 16 bands, 3,474 irreducible k-points): 80 s on 32 vCPUs (AMD EPYC).", "Together these used 4.8 vCPU-hours."]}}